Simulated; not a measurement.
{"formula": "Ba3IrIn", "space_group": "P2_1/c", "property": "Bader charges", "method": {"name": "r²SCAN, with Bader's analysis of the density", "program": "our DFT code", "known_error": "In our tests on over 100 crystals, our DFT code's and VASP's mean charges of an element differed by 0.01 e in the median, and by about 0.3 e at most, in perchlorates, where our DFT code's match a calculation with all the electrons."}, "notes": ["Sites are numbered by element in the order of the structure's list, and are given only where an element's atoms differ by 0.05 e or more.", "A Bader charge is not an oxidation state: in a salt it's usually smaller, and in an alloy it also counts how the atoms share the space.", "Our own script averages the atoms' charges, and gives any maximum of the density on a bond between two like atoms of a non-metal or metalloid to those atoms.", "Electrons between the atoms, as in an electride, count as an atom's unless the density has a maximum there.", "The values leave out spin–orbit coupling."], "values": {"mean_charges_e": {"Ba": 0.99, "Ir": -1.46, "In": -1.52}, "charges_of_unlike_sites_e": {"Ba1": 1.09, "Ba2": 0.99, "Ba3": 0.9}, "mean_basin_volumes_Å3": {"Ba": 35.7, "Ir": 33.9, "In": 55.9}}, "structure": {"cell": {"a": 11.086, "b": 6.093, "c": 11.814, "beta": 99.19}, "sites": [["Ba", "4e", 0.0263, 0.0817, 0.1542], ["Ba", "4e", 0.252, 0.0063, 0.4462], ["Ba", "4e", 0.4123, 0.5194, 0.649], ["Ir", "4e", 0.0659, 0.5748, 0.0879], ["In", "4e", 0.2682, 0.5068, 0.251]], "relaxed_in": "r²SCAN", "starting_structure": "a calculated one from the Alexandria database"}, "ground_state": {"method": "r²SCAN", "program": "our DFT code", "energy_above_hull_meV_per_atom": 56, "magnetic_order": "none"}, "run_times": {"this_property": ["Our DFT code, r²SCAN single point with Bader charges (20 atoms, 120 k-points): 51 s on 16 vCPUs (Intel Xeon)."]}}